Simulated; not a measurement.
{"material": "TiN(001) on CaZrO₃(001) (orthorhombic perovskite structure)", "family": "metal films on oxides and halides", "design": {"metal": "TiN(001)", "substrate": "CaZrO3(001)"}, "interface": "TiN(001) on CaZrO₃(001) (orthorhombic perovskite structure)", "metal_structure": "rock salt", "model": "A clean film on a clean face, at 0 K. It is strained to a common cell with at least six of its atoms to a layer, and never to a smaller one or a multiple of that, even where the two lattices match, so it usually meets the face at many different sites. The work of adhesion is the work to part them, or twice the metal's surface energy if that is less. The contact angle follows from it by the Young–Dupré equation.", "method": "r²SCAN+rVV10 with PAW at 450 eV, in the DFT code. The learned potential PET-MAD searched for the face's reconstruction and the film's placing, and DFT relaxed the lowest that it found, with the ceramic's lower half held and the film's outer layers rigid. There is no dipole correction. Each material's crystal and surface energy, and an insulator's band edges, were calculated once beforehand, and aren't among this design's timed runs.", "check_against_measurements": {"summary": "The work of adhesion was compared with published wetting, mostly read at second hand (Harding 1970, Ogino 1973, Li 1992, Gladkikh 2015, and others). Nearly all is of liquid drops, whose works were divided by 0.78, the median ratio of the liquids' measured tensions to the calculated surface energies. On 46 pairs, changes were 0.73 J/m² off, against 0.84 for predicting none, but changes of substrate alone were no better than predicting none, and Fe, Co and Ni on silica came out about 1 J/m² too low. So the least change is supported only for a change of metal. A single contact angle, fitted to all pairs, does better, at 0.60. Pairs that reacted in the laboratory were left out, though some are allowed here, such as Ti on MgO. The angle was not scored, and the height and the barrier are unchecked. Three pairs that were found later, on Y₂O₃ and BaTiO₃, were missed by 0.4 to 0.6 J/m², and leave those figures nearly as they are. Only 16 of the listed crystals were compared, so the rest are unchecked, as are films of Sb, Bi and compounds.", "properties": {"work of adhesion": {"bar": "missed, with an error in a change of 0.73 J/m² where at most 0.45 was allowed, and 73% of signs right where 80% were needed", "least_change_taken_as_resolved": "0.8 J/m²"}}, "failed": {"a work of adhesion's change between two substrates": "an error in a change of 0.68 J/m², against a bar of 0.45 and 0.60 for predicting no change"}}, "warnings": ["The film is perfectly ordered, and none of its elements is let gather at a face. Its contact angle is only formal."], "work_of_adhesion_J_per_m2": 1.15, "work_to_part_J_per_m2": 1.15, "work_to_part_before_sides_relax_J_per_m2": 1.73, "work_to_part_by_PET_MAD_J_per_m2": 0.82, "given_back_as_sides_relax_J_per_m2": {"film": 0.21, "ceramic": 0.37}, "contact_angle_degrees": 111, "metal_surface_energy_J_per_m2": 1.78, "ceramic_surface_energy_mean_of_both_faces_J_per_m2": 1.5, "first_layer_above_highest_ceramic_atom_angstrom": 2.06, "first_layer_to_nearest_ceramic_atom": {"N–O": {"least_angstrom": 2.73, "mean_angstrom": 2.83, "film_atoms": 10, "film_atoms_near_the_least": 10, "near_means_within_angstrom": 0.35}, "N–Ca": {"least_angstrom": 2.54, "mean_angstrom": 3.5, "film_atoms": 10, "film_atoms_near_the_least": 3, "near_means_within_angstrom": 0.35}, "N–Zr": {"least_angstrom": 2.81, "mean_angstrom": 3.61, "film_atoms": 10, "film_atoms_near_the_least": 2, "near_means_within_angstrom": 0.35}, "Ti–O": {"least_angstrom": 2.03, "mean_angstrom": 2.73, "film_atoms": 10, "film_atoms_near_the_least": 5, "near_means_within_angstrom": 0.35}, "Ti–Ca": {"least_angstrom": 3.27, "mean_angstrom": 3.41, "film_atoms": 10, "film_atoms_near_the_least": 10, "near_means_within_angstrom": 0.35}, "Ti–Zr": {"least_angstrom": 3.38, "mean_angstrom": 3.48, "film_atoms": 10, "film_atoms_near_the_least": 9, "near_means_within_angstrom": 0.35}}, "in_the_top_angstrom_of_a_cell_of_the_bare_face": "4 O, 2 Ca and 2 Zr", "area_angstrom2": 92.0, "film_principal_strains": [0.0699, -0.0368], "angle_as_laid_between_film_shortest_in_plane_bond_and_face_shortest_repeat_degrees": 48.0, "k_mesh": [5, 2, 1], "electron_barrier_with_HSE06_edges_eV": 1.15, "ceramic_HSE06_gap_on_its_mesh_eV": 5.66, "barrier_range_over_the_middle_atoms_eV": 0.5, "barrier_definition": "The bulk's HSE06 conduction edge, lined up on the electrostatic potential at the slab's middle atoms, less the slab's r²SCAN+rVV10 Fermi level. The range is the span of those atoms' line-ups. That span is between single sites of a thin, relaxed slab, and isn't the mean's error. In 173 test designs the innermost atoms alone moved the mean by at most about 0.25 eV.", "bulk_HSE06_and_r2SCAN_edges_seconds_on_16_CPUs": 69, "crystals": ["CaZrO₃ is indexed in Pnma, with a = 5.755 Å, b = 7.991 Å, c = 5.565 Å, as DFT relaxed it. It started from the Crystallography Open Database's entry 1532747, which PET-MAD relaxed first."], "structure_relaxed_by_PET_MAD": {"cell_angstrom": [[5.755, 0.0, 0.0], [0.0, 15.982, 0.0], [0.0, 0.0, 29.471]], "elements": ["O", "O", "O", "O", "O", "O", "Ca", "Ca", "Zr", "Zr", "Zr", "Zr", "Ca", "Ca", "O", "O", "O", "O", "O", "O", "O", "O", "O", "O", "O", "O", "Ca", "Ca", "Zr", "Zr", "Zr", "Zr", "Ca", "Ca", "O", "O", "O", "O", "O", "O", "O", "O", "O", "O", "O", "O", "Ca", "Ca", "Zr", "Zr", "Zr", "Zr", "Ca", "Ca", "O", "O", "O", "O", "O", "O", "O", "O", "O", "O", "O", "O", "Ca", "Ca", "Zr", "Zr", "Zr", "Zr", "Ca", "Ca", "O", "O", "O", "O", "O", "O", "Ti", "Ti", "Ti", "Ti", "Ti", "Ti", "Ti", "Ti", "Ti", "Ti", "N", "N", "N", "N", "N", "N", "N", "N", "N", "N", "Ti", "Ti", "Ti", "Ti", "Ti", "Ti", "Ti", "Ti", "Ti", "Ti", "N", "N", "N", "N", "N", "N", "N", "N", "N", "N", "Ti", "Ti", "Ti", "Ti", "Ti", "Ti", "Ti", "Ti", "Ti", "Ti", "N", "N", "N", "N", "N", "N", "N", "N", "N", "N", "Ti", "Ti", "Ti", "Ti", "Ti", "Ti", "Ti", "Ti", "Ti", "Ti", "N", "N", "N", "N", "N", "N", "N", "N", "N", "N"], "positions_angstrom": [[4.909, 3.932, 5.5], [4.909, 11.922, 5.5], [4.909, 0.064, 5.5], [4.909, 8.054, 5.5], [2.657, 5.993, 5.687], [2.657, 13.984, 5.687], [0.242, 1.998, 6.229], [0.242, 9.988, 6.229], [3.162, 15.909, 6.335], [3.162, 7.918, 6.335], [3.162, 4.067, 6.335], [3.162, 12.058, 6.335], [0.3, 5.993, 6.01], [0.3, 13.984, 6.01], [2.628, 1.997, 6.313], [2.628, 9.988, 6.313], [1.221, 4.354, 7.431], [1.221, 12.345, 7.431], [1.222, 7.632, 7.431], [1.222, 15.623, 7.431], [3.927, 4.357, 8.133], [3.927, 12.348, 8.133], [3.927, 7.628, 8.133], [3.927, 15.619, 8.133], [5.479, 1.998, 8.465], [5.479, 9.988, 8.465], [2.573, 5.993, 9.084], [2.573, 13.983, 9.084], [0.063, 0.003, 9.065], [0.063, 7.994, 9.065], [0.062, 3.992, 9.065], [0.062, 11.983, 9.065], [3.201, 1.997, 9.221], [3.201, 9.988, 9.221], [0.223, 5.993, 9.666], [0.223, 13.984, 9.666], [1.729, 3.535, 10.206], [1.729, 11.525, 10.206], [1.729, 0.461, 10.206], [1.729, 8.452, 10.206], [4.608, 3.518, 10.836], [4.588, 11.512, 10.809], [4.591, 0.473, 10.81], [4.609, 8.474, 10.831], [3.108, 5.995, 11.372], [3.108, 13.983, 11.368], [0.283, 1.986, 11.832], [0.279, 10.009, 11.831], [2.916, 0.028, 11.89], [2.944, 8.016, 11.928], [2.942, 3.972, 11.936], [2.915, 11.958, 11.892], [5.508, 5.992, 11.953], [5.446, 13.988, 11.866], [2.572, 2.005, 12.53], [2.563, 9.979, 12.53], [1.16, 4.487, 13.1], [0.988, 12.317, 12.802], [1.197, 7.46, 13.126], [0.986, 15.661, 12.803], [4.129, 4.379, 13.588], [3.968, 12.239, 13.631], [4.158, 7.629, 13.571], [3.965, 15.717, 13.63], [5.456, 1.986, 14.367], [5.479, 9.998, 14.368], [3.144, 6.028, 14.739], [3.15, 13.981, 15.024], [0.172, 15.92, 14.551], [0.215, 7.975, 14.761], [0.197, 4.005, 14.754], [0.179, 12.047, 14.55], [3.152, 1.711, 14.784], [3.163, 10.264, 14.781], [5.436, 5.995, 15.414], [5.464, 13.984, 14.964], [1.877, 3.335, 15.59], [1.895, 12.129, 15.562], [1.89, -0.156, 15.562], [1.906, 8.626, 15.587], [7.627, 12.307, 17.611], [7.645, 9.087, 17.609], [7.657, 5.983, 17.852], [7.641, 2.886, 17.604], [7.627, 15.648, 17.611], [10.532, 12.391, 17.821], [10.522, 9.191, 17.831], [10.561, 5.988, 17.718], [10.518, 2.78, 17.831], [10.532, 15.56, 17.82], [9.106, 10.721, 17.569], [9.108, 7.529, 17.634], [9.106, 4.443, 17.632], [9.104, 1.252, 17.567], [9.106, 13.977, 17.559], [6.173, 10.758, 17.62], [6.191, 7.578, 17.658], [6.188, 4.398, 17.661], [6.171, 1.216, 17.62], [6.2, 13.978, 17.695], [9.049, 13.977, 19.739], [9.054, 10.766, 19.743], [9.088, 7.581, 19.768], [9.087, 4.39, 19.767], [9.053, 1.206, 19.742], [6.243, 13.977, 19.756], [6.236, 10.773, 19.751], [6.212, 7.595, 19.778], [6.21, 4.377, 19.778], [6.234, 1.199, 19.75], [7.65, 12.367, 19.724], [7.649, 9.168, 19.726], [7.651, 5.984, 19.784], [7.648, 2.802, 19.726], [7.649, 15.586, 19.724], [10.52, 12.373, 19.752], [10.524, 9.182, 19.767], [10.534, 5.985, 19.749], [10.523, 2.788, 19.767], [10.52, 15.578, 19.752], [7.65, 12.379, 21.858], [7.65, 9.183, 21.858], [7.65, 5.986, 21.858], [7.65, 2.79, 21.858], [7.65, 15.575, 21.858], [10.527, 12.379, 21.858], [10.527, 9.183, 21.858], [10.527, 5.986, 21.858], [10.527, 2.79, 21.858], [10.527, 15.575, 21.858], [9.088, 10.781, 21.858], [9.088, 7.584, 21.858], [9.088, 4.388, 21.858], [9.088, 1.192, 21.858], [9.088, 13.977, 21.858], [6.211, 10.781, 21.858], [6.211, 7.584, 21.858], [6.211, 4.388, 21.858], [6.211, 1.192, 21.858], [6.211, 13.977, 21.858], [9.088, 13.977, 23.971], [9.088, 10.781, 23.971], [9.088, 7.584, 23.971], [9.088, 4.388, 23.971], [9.088, 1.192, 23.971], [6.211, 13.977, 23.971], [6.211, 10.781, 23.971], [6.211, 7.584, 23.971], [6.211, 4.388, 23.971], [6.211, 1.192, 23.971], [7.65, 12.379, 23.971], [7.65, 9.183, 23.971], [7.65, 5.986, 23.971], [7.65, 2.79, 23.971], [7.65, 15.575, 23.971], [10.527, 12.379, 23.971], [10.527, 9.183, 23.971], [10.527, 5.986, 23.971], [10.527, 2.79, 23.971], [10.527, 15.575, 23.971]]}, "structure_relaxed_by_DFT": {"cell_angstrom": [[5.755, 0.0, 0.0], [0.0, 15.982, 0.0], [0.0, 0.0, 29.471]], "elements": ["O", "O", "O", "O", "O", "O", "Ca", "Ca", "Zr", "Zr", "Zr", "Zr", "Ca", "Ca", "O", "O", "O", "O", "O", "O", "O", "O", "O", "O", "O", "O", "Ca", "Ca", "Zr", "Zr", "Zr", "Zr", "Ca", "Ca", "O", "O", "O", "O", "O", "O", "O", "O", "O", "O", "O", "O", "Ca", "Ca", "Zr", "Zr", "Zr", "Zr", "Ca", "Ca", "O", "O", "O", "O", "O", "O", "O", "O", "O", "O", "O", "O", "Ca", "Ca", "Zr", "Zr", "Zr", "Zr", "Ca", "Ca", "O", "O", "O", "O", "O", "O", "Ti", "Ti", "Ti", "Ti", "Ti", "Ti", "Ti", "Ti", "Ti", "Ti", "N", "N", "N", "N", "N", "N", "N", "N", "N", "N", "Ti", "Ti", "Ti", "Ti", "Ti", "Ti", "Ti", "Ti", "Ti", "Ti", "N", "N", "N", "N", "N", "N", "N", "N", "N", "N", "Ti", "Ti", "Ti", "Ti", "Ti", "Ti", "Ti", "Ti", "Ti", "Ti", "N", "N", "N", "N", "N", "N", "N", "N", "N", "N", "Ti", "Ti", "Ti", "Ti", "Ti", "Ti", "Ti", "Ti", "Ti", "Ti", "N", "N", "N", "N", "N", "N", "N", "N", "N", "N"], "positions_angstrom": [[4.909, 3.932, 5.5], [4.909, 11.922, 5.5], [4.909, 0.064, 5.5], [4.909, 8.054, 5.5], [2.657, 5.993, 5.687], [2.657, 13.984, 5.687], [0.242, 1.998, 6.229], [0.242, 9.988, 6.229], [3.162, 15.909, 6.335], [3.162, 7.918, 6.335], [3.162, 4.067, 6.335], [3.162, 12.058, 6.335], [0.3, 5.993, 6.01], [0.3, 13.984, 6.01], [2.628, 1.997, 6.313], [2.628, 9.988, 6.313], [1.221, 4.354, 7.431], [1.221, 12.345, 7.431], [1.222, 7.632, 7.431], [1.222, 15.623, 7.431], [3.927, 4.357, 8.133], [3.927, 12.348, 8.133], [3.927, 7.628, 8.133], [3.927, 15.619, 8.133], [5.479, 1.998, 8.465], [5.479, 9.988, 8.465], [2.573, 5.993, 9.084], [2.573, 13.983, 9.084], [0.063, 0.003, 9.065], [0.063, 7.994, 9.065], [0.062, 3.992, 9.065], [0.062, 11.983, 9.065], [3.201, 1.997, 9.221], [3.201, 9.988, 9.221], [0.223, 5.993, 9.666], [0.223, 13.984, 9.666], [1.729, 3.535, 10.206], [1.729, 11.525, 10.206], [1.729, 0.461, 10.206], [1.729, 8.452, 10.206], [4.612, 3.5, 10.788], [4.587, 11.497, 10.765], [4.587, 0.488, 10.765], [4.611, 8.484, 10.79], [3.117, 5.992, 11.349], [3.113, 13.983, 11.343], [0.268, 1.976, 11.861], [0.266, 10.008, 11.862], [2.91, 0.02, 11.886], [2.949, 8.011, 11.939], [2.949, 3.973, 11.936], [2.909, 11.964, 11.886], [5.535, 5.991, 12.001], [5.443, 13.983, 11.932], [2.587, 2.009, 12.507], [2.587, 9.975, 12.508], [1.246, 4.534, 13.151], [1.01, 12.289, 12.796], [1.241, 7.453, 13.148], [1.009, 15.678, 12.796], [4.217, 4.371, 13.518], [4.01, 12.25, 13.577], [4.213, 7.607, 13.522], [4.01, 15.717, 13.577], [5.483, 2.002, 14.38], [5.48, 9.982, 14.374], [3.136, 5.982, 14.649], [3.188, 13.981, 14.968], [0.201, 15.936, 14.582], [0.221, 7.978, 14.801], [0.225, 4.005, 14.803], [0.2, 12.029, 14.581], [3.191, 1.684, 14.766], [3.19, 10.3, 14.769], [5.373, 5.99, 15.434], [5.504, 13.983, 14.912], [1.934, 3.316, 15.546], [1.941, 12.144, 15.519], [1.942, -0.164, 15.519], [1.928, 8.671, 15.548], [7.652, 12.31, 17.541], [7.66, 9.105, 17.53], [7.684, 5.988, 17.762], [7.66, 2.871, 17.531], [7.654, 15.648, 17.541], [10.55, 12.415, 17.736], [10.537, 9.207, 17.738], [10.585, 5.988, 17.593], [10.537, 2.769, 17.738], [10.552, 15.54, 17.736], [9.125, 10.72, 17.519], [9.126, 7.536, 17.591], [9.126, 4.438, 17.592], [9.125, 1.255, 17.519], [9.136, 13.979, 17.505], [6.201, 10.759, 17.562], [6.217, 7.584, 17.58], [6.217, 4.391, 17.579], [6.202, 1.216, 17.562], [6.219, 13.978, 17.641], [9.059, 13.978, 19.686], [9.066, 10.771, 19.685], [9.117, 7.582, 19.695], [9.117, 4.393, 19.695], [9.066, 1.204, 19.685], [6.285, 13.978, 19.694], [6.264, 10.783, 19.682], [6.229, 7.603, 19.701], [6.23, 4.372, 19.701], [6.265, 1.191, 19.682], [7.671, 12.365, 19.65], [7.671, 9.165, 19.653], [7.673, 5.988, 19.691], [7.671, 2.81, 19.653], [7.671, 15.591, 19.65], [10.543, 12.379, 19.668], [10.545, 9.194, 19.674], [10.556, 5.987, 19.651], [10.545, 2.781, 19.675], [10.543, 15.577, 19.669], [7.669, 12.379, 21.773], [7.669, 9.183, 21.773], [7.669, 5.987, 21.773], [7.669, 2.79, 21.773], [7.669, 15.576, 21.773], [10.546, 12.379, 21.773], [10.546, 9.183, 21.773], [10.546, 5.987, 21.773], [10.546, 2.79, 21.773], [10.546, 15.576, 21.773], [9.108, 10.781, 21.773], [9.108, 7.585, 21.773], [9.108, 4.389, 21.773], [9.108, 1.192, 21.773], [9.108, 13.978, 21.773], [6.23, 10.781, 21.773], [6.23, 7.585, 21.773], [6.23, 4.389, 21.773], [6.23, 1.192, 21.773], [6.23, 13.978, 21.773], [9.108, 13.978, 23.886], [9.108, 10.781, 23.886], [9.108, 7.585, 23.886], [9.108, 4.389, 23.886], [9.108, 1.192, 23.886], [6.23, 13.978, 23.886], [6.23, 10.781, 23.886], [6.23, 7.585, 23.886], [6.23, 4.389, 23.886], [6.23, 1.192, 23.886], [7.669, 12.379, 23.886], [7.669, 9.183, 23.886], [7.669, 5.987, 23.886], [7.669, 2.79, 23.886], [7.669, 15.576, 23.886], [10.546, 12.379, 23.886], [10.546, 9.183, 23.886], [10.546, 5.987, 23.886], [10.546, 2.79, 23.886], [10.546, 15.576, 23.886]]}, "run_times": ["search of a film's placings with PET-MAD (160 atoms): 101 s on 16 vCPUs (AMD EPYC).", "r²SCAN+rVV10 relaxation of a slab, 5 runs (80 to 160 atoms): 67 to 587 s each on 16 vCPUs (Intel Xeon).", "r²SCAN+rVV10 levels of a slab (160 atoms): 142 s on 16 vCPUs (AMD EPYC)."]}